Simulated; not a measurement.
{"formula": "PtSe2", "space_group": "Pbca", "property": "electronic permittivity and Born charges", "method": {"name": "HSE06 perturbation theory, with the ions held, on the structure from r²SCAN+rVV10", "program": "dft", "known_error": "In our tests of HSE06 on 19 crystals without moments, the electronic permittivity was typically 2% from the measured one, and at worst 35% too low."}, "notes": ["The indices and the reflectance, at normal incidence, hold well below the gap and above the vibrations, and the polarisability is by Clausius and Mossotti's relation. A single permittivity is a mean over directions, and the single index and the reflectance follow from the mean electronic permittivity. The principal indices are listed lowest first, and the birefringence is their spread.", "Tensors have x along a and y in the plane of a and b, and a Born tensor is that of the atom at its site's listed position, with a row for each direction of the field.", "The structure's stability wasn't tested in HSE06.", "The values leave out spin–orbit coupling."], "caution": "Some of these results are doubtful; see the notes after them.", "structure": {"cell": {"a": 5.708, "b": 5.856, "c": 8.227}, "sites": [["Pt", "4a", 0, 0, 0], ["Se", "8c", 0.1124, 0.1207, 0.4099]], "relaxed_in": "r²SCAN+rVV10", "starting_structure": "a calculated one from the Alexandria database"}, "values": {"electronic_permittivity": 9.77, "refractive_index": 3.13, "principal_refractive_indices": [2.45, 3.41, 3.419], "birefringence": 0.97, "reflectance_below_the_gap": 0.266, "electronic_polarisability_Å3_per_formula_unit": 12.2, "electronic_permittivity_tensor": [[11.6, 0, 0], [0, 11.7, 0], [0, 0, 6.0]], "born_charges_e": [{"site": "Pt", "mean": -0.85, "tensor": [[-1.19, -0.1, 0.17], [0.3, -1.19, 0.23], [-0.39, 0.01, -0.16]]}, {"site": "Se", "mean": 0.42, "tensor": [[0.6, 0.62, -0.07], [0.68, 0.6, 0.11], [-0.04, -0.03, 0.08]]}]}, "ground_state": {"method": "r²SCAN+rVV10", "program": "dft", "energy_above_hull_meV_per_atom": 133, "magnetic_order": "none"}, "notes_on_the_results": {"notes": ["Light that passes straight through the layers has indices of 3.410 and 3.419, which differ by 0.010.", "Where the gap without exact exchange is narrow or closed, as it is here, HSE06's electronic permittivity can be far off.", "The remaining notes are on the crystal's structure and ground state.", "The crystal lies 133 meV per atom above another structure of this formula, a measured one (COD 1539198) in space group P-3m1.", "At its size, the gap in r²SCAN+rVV10 is typically 20 to 40% too narrow, by our tests, and can be under half the real one."]}, "run_times": {"this_property": ["HSE06 single point (12 atoms, 36 k-points): 33 s on 16 vCPUs (Intel Xeon).", "HSE06 DFPT permittivity and Born charges with their ground state (12 atoms, 36 k-points, further k-points of its own for the field's response): 4.1 min on 32 vCPUs (Intel Xeon).", "Together these used 2.3 vCPU-hours."]}}